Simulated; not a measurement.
{"formula": "SrAlO(BO3)", "space_group": "Pccn", "property": "Seebeck coefficient against doping and temperature", "of": {"carriers": "holes"}, "method": {"name": "Boltzmann equation at a constant relaxation time, on r²SCAN's bands with spin–orbit coupling", "program": "The DFT code and BoltzTraP2 26.3.1", "known_error": "In our only tests with gaps over 1 eV in r²SCAN, on three oxides and TiCoSb, whose gaps reach 2.2 eV, it fell short of all 14 measured coefficients, typically by a third. Our checks add no k-points between the lines that a note describes, so a value can occasionally be off by several times what they show, above all where many bands cross near an edge, as in a supercell."}, "notes": ["Each mass is that of one parabolic band with as many holes and the same conductivity or Seebeck coefficient.", "The values without an axis are for grains of all orientations side by side.", "While one sign of carrier conducts, the coefficient depends on how the relaxation time changes with energy, and not on its length. The second set of values has scattering in proportion to the density of states, which in doped crystals missed measurements by more, nearly always falling short, and sometimes had the wrong sign.", "Doping only moves the Fermi level in the static crystal's bands, which is crude at 10²¹ per cm³. Phonon drag and polarons are left out, and whether the crystal can be so doped or so heated isn't calculated.", "The remaining notes are on the crystal's structure and ground state.", "The gap in r²SCAN is typically 20 to 30% too narrow, by our tests."], "caution": "Some of these results are doubtful; see the notes after them.", "values": {"net_doping_per_cm3": [1e+18, 1e+19, 1e+20, 1e+21], "seebeck_coefficient_microvolt_per_K": {"300 K": [773, 574, 376, 178], "600 K": [806, 608, 409, 207], "900 K": [819, 620, 422, 219]}, "seebeck_coefficient_with_scattering_by_density_of_states_microvolt_per_K": {"300 K": [761, 563, 366, 178], "600 K": [810, 612, 413, 212], "900 K": [822, 624, 425, 223]}, "seebeck_coefficient_by_axis_microvolt_per_K": {"a": {"300 K": [778, 580, 382, 184], "600 K": [808, 610, 411, 208], "900 K": [820, 621, 423, 220]}, "b": {"300 K": [775, 577, 378, null], "600 K": [null, null, null, null], "900 K": [null, null, null, null]}, "c": {"300 K": [738, 540, 340, 135], "600 K": [768, 570, 370, 166], "900 K": [802, 604, 405, 206]}}, "conductivity_over_relaxation_time_1e18_per_ohm_m_s": {"300 K": [0.0033, 0.033, 0.33, 3.0], "600 K": [0.0024, 0.024, 0.23, 2.2], "900 K": [0.0018, 0.018, 0.18, 1.7]}, "conductivity_over_relaxation_time_by_axis_1e18_per_ohm_m_s": {"a": {"300 K": [0.0032, 0.032, 0.32, 3.0], "600 K": [0.0024, 0.024, 0.23, 2.2], "900 K": [0.0018, 0.018, 0.18, 1.7]}, "b": {"300 K": [0.0059, 0.059, 0.59, null], "600 K": [null, null, null, null], "900 K": [null, null, null, null]}, "c": {"300 K": [0.00088, 0.0088, 0.087, 0.73], "600 K": [0.00045, 0.0045, 0.044, 0.38], "900 K": [0.0003, 0.003, 0.03, 0.27]}}, "fermi_level_below_the_valence_band_top_eV": {"300 K": [-0.18, -0.12, -0.06, 0.01], "600 K": [-0.41, -0.29, -0.17, -0.04], "900 K": [-0.64, -0.46, -0.28, -0.1]}, "conductivity_mass_in_electron_masses": {"300 K": [8.4, 8.4, 8.5, 9.3], "600 K": [12, 12, 12, 13], "900 K": [16, 16, 16, 17]}, "seebeck_mass_in_electron_masses": {"300 K": [8.7, 8.7, 8.6, 7.9], "600 K": [5.6, 5.6, 5.6, 5.1], "900 K": [4.1, 4.1, 4.1, 3.8]}, "highest_power_factor_over_relaxation_time_1e10_W_per_m_K2_s": {"300 K": 9.7, "600 K": 9.4, "900 K": 8.1}, "doping_at_that_power_factor_per_cm3": {"300 K": 9e+20, "600 K": 1e+21, "900 K": 1e+21}, "seebeck_coefficient_at_that_power_factor_microvolt_per_K": {"300 K": 188, "600 K": 207, "900 K": 219}, "gap_of_these_bands_eV": 4.96}, "structure": {"cell": {"a": 8.894, "b": 14.256, "c": 5.799}, "sites": [["Sr", "8e", 0.081, 0.1508, 0.2102], ["Al", "8e", 0.2091, 0.5712, 0.6282], ["B", "8e", 0.0977, 0.0873, 0.7136], ["O", "8e", 0.0262, 0.5384, 0.7188], ["O", "8e", 0.1164, 0.1801, 0.7629], ["O", "8e", 0.1965, 0.6244, 0.3571], ["O", "8e", 0.2093, 0.0429, 0.5856]], "relaxed_in": "r²SCAN", "starting_structure": "a calculated one from the Materials Project"}, "ground_state": {"method": "r²SCAN", "program": "dft", "energy_above_hull_meV_per_atom": 70, "magnetic_order": "none"}, "notes_on_the_results": {"notes": ["The holes are so heavy that they may hop rather than move in bands, which the calculation assumes.", "The bands have a gap of 4.96 eV, against a gap of 4.96 eV without spin–orbit coupling.", "The sums count the calculated bands' states within 1.2 eV of the band edges, with BoltzTraP2's limit on the Fermi function's argument (fd._FD_XMAX) set to 60. For the second set, our script finds the mean squared velocity at each energy in bins of 0.005 meV, on up to eight randomly shifted k-meshes.", "BoltzTraP2 interpolated the bands from 396 k-points that symmetry leaves distinct, and misses further points near the edges by about 1 meV. The crystal's lattice planes lie up to 14.3 Å apart, so each k-point near a band edge was put on a line of 16 across the zone, at right angles to those planes. As a check, the sums were repeated with lines of half as many, and with a Fourier series that is smoother from one line to the next, each time with other random shifts. That changes the given tables of Seebeck coefficients and conductivities by 5% or less, with a coefficient's size taken as at least 86 μV/K and at most 500. Any that it changes by over 5%, or doesn't give, is null, as is an axis's coefficient wherever its conductivity is. So is any mass or power factor that rests on one, or itself changes by over 10%, or whose best doping isn't settled.", "The highest power factor is sought among the dopings of 10¹⁷ to 10²¹ per cm³ that give the coefficient the carriers' own sign, and leave the Fermi level within 0.5 eV of the gap. At 600 and 900 K it is still rising at one of those limits.", "The remaining notes are on the crystal's structure and ground state.", "The crystal's relaxation moved far from the starting structure.", "Another structure of this formula, one from OQMD in space group Pccn too but with its atoms arranged differently, lies 69 meV per atom below the crystal."]}, "run_times": {"this_property": ["r²SCAN+SOC single point with band energies, 3 runs (56 atoms, 12 k-points): from 98 s (bands at 18 k-points) to 3.7 min (bands at 77 k-points) on 16 vCPUs (Intel Xeon), summing to 8.2 min.", "r²SCAN+SOC single point with band energies, 3 runs (56 atoms, 12 k-points, bands at 99 k-points): 3.3 to 9.2 min each on 16 vCPUs (Intel Xeon), summing to 19 min.", "BoltzTraP2, band interpolation and Boltzmann transport, 3 runs (56 atoms, 34 bands): from 22 s (214 irreducible k-points) to 32 s (396 irreducible k-points) on 4 vCPUs (AMD EPYC), summing to 86 s.", "Together these used 7.2 vCPU-hours."]}}